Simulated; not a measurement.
{"formula": "Y3Se4", "space_group": "C2/m", "property": "relaxed structure and formation energy", "method": {"name": "r²SCAN+rVV10", "program": "dft", "known_error": "On compounds with a large volume per atom in our tests, it missed measured formation enthalpies by 0.06 eV per atom and volumes by 1.7% on average. Its competing phases and elements may have used any of our builds. Put on one zero, their energies agreed within 0.13 meV per atom in nine of ten, but about one magnetic run in fifty ended in another state."}, "notes": ["A learned potential took the relaxation's first steps, and DFT finished it. No distortion of lower symmetry was looked for, except any that an order of spins or orbitals brings, so the crystal may be unstable against one.", "The hull is built from a list of measured and predicted phases of these elements, in the same method. Most of those were relaxed by a learned potential and then loosely by DFT, which in a few left the potential's cell as it was.", "In our tests the cohesive energies of 22 transition metals missed by 0.4 eV per atom on average, and a compound carries its elements' errors in proportion.", "The states at the Fermi level are averaged over about 0.1 eV.", "A label such as Y1 counts that element's sites, in the structure's order.", "The formation energy is relative to hcp Y (ferromagnetic in r²SCAN+rVV10, unlike the real metal; the moments lower that metal by about 40 meV per Y atom) and trigonal Se."], "structure": {"cell": {"a": 13.394, "b": 4.062, "c": 7.047, "beta": 101.04}, "sites": [["Y", "2a", 0, 0, 0], ["Y", "4i", 0.2457, 0, 0.7428], ["Se", "4i", 0.127, 0, 0.3686], ["Se", "4i", 0.3758, 0, 0.1244]], "relaxed_in": "r²SCAN+rVV10", "before_relaxation": {"source": "a guess, made by putting other elements into another crystal's structure, and relaxing or resizing it with learned potentials", "space_group": "C2/m", "cell": {"a": 13.459, "b": 4.101, "c": 7.075, "beta": 100.94}, "sites": [["Y", "2a", 0, 0, 0], ["Y", "4i", 0.2463, 0, 0.7437], ["Se", "4i", 0.1283, 0, 0.3677], ["Se", "4i", 0.3769, 0, 0.1242]]}}, "values": {"formation_energy_eV_per_atom": -2.182, "energy_above_hull_meV_per_atom": 0, "cohesive_energy_eV_per_atom": 5.59, "band_gap_eV": 0.0, "states_at_fermi_level_per_eV_per_atom": 0.27, "unenhanced_sommerfeld_coefficient_mJ_per_K2_per_mol_of_atoms": 0.64, "density_g_per_cm3": 5.14, "volume_Å3_per_atom": 26.88, "magnetic_order": "none", "dimensions_of_bonding": 3, "is_polar": false, "nearest_neighbours_Å": {"Y–Se": 2.81}, "neighbours": {"Y1": "6 Se (2 at 2.82 and 4 at 2.87 Å) [YSe₆ octahedron]", "Y2": "6 Se at 2.81 to 2.91 Å [YSe₆ octahedron]", "Se1": "4 Y (1 at 2.81, 1 at 2.82 and 2 at 2.86 Å)", "Se2": "5 Y (4 at 2.87 and 1 at 2.91 Å)"}, "lowest_mixture_of_other_formulas": [{"formula": "Y5Se6", "space_group": "C2/m", "share_of_atoms": 0.524, "formation_energy_eV_per_atom": -2.163, "structure_is_from": "Alexandria"}, {"formula": "Y2Se3", "space_group": "Fddd", "share_of_atoms": 0.476, "formation_energy_eV_per_atom": -2.192, "structure_is_from": "the Materials Project"}], "energy_above_that_mixture_meV_per_atom": -6}, "notes_on_the_results": {"notes": ["Through its 6 Se, Y1 shares edges with 8 Y, and corners with 6 Y (Y–Se–Y 177 to 179°). Through its 6 Se, Y2 shares edges with 9 Y, and corners with 3 Y (Y–Se–Y 177 to 179°).", "Learned potentials relaxed some other structures of this formula and put them higher, and DFT didn't calculate them, so one may still be lower. Of those with another symmetry than this one, the nearest is in space group I-43d, and is estimated to lie about 70 meV per atom higher.", "The relaxed crystal is itself among the listed phases, one built by analogy with a form of Y₃Se₂S₂.", "No lower state came from starting with parallel spins."]}, "run_times": {"relaxation_and_ground_state": ["The learned potential PET-MAD, first guess at the structure, which DFT may not use (7 atoms): 11 s on 4 vCPUs (AMD EPYC).", "r²SCAN+rVV10 single point, 2 runs (7 atoms): 11 s (200 k-points, light settings) and 14 s (60 k-points, spin-polarised) on 4 vCPUs (AMD EPYC).", "r²SCAN+rVV10 single point, 3 runs (7 atoms): from 6 s to 11 s (both of those: 200 k-points, spin-polarised, light settings) on 16 vCPUs (AMD EPYC), summing to 25 s.", "r²SCAN+rVV10 relaxation (7 atoms, 225 k-points, 5 steps): 9 s on 16 vCPUs (AMD EPYC).", "r²SCAN+rVV10 single point with band energies (7 atoms, 240 k-points, bands at 282 k-points): 14 s on 16 vCPUs (AMD EPYC).", "Together these used 15 vCPU-minutes."]}}